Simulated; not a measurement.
{"formula": "SiC", "space_group": "F-43m", "property": "the elastic constants, and the bulk, shear and Young's moduli", "method": {"name": "small strains, starting from the crystal as relaxed in BLYP", "program": "our DFT code", "run_in": "BLYP", "as_run": ["Our DFT code strained the relaxed crystal, in BLYP."], "in_general": "The cell is strained slightly along each independent direction, its atoms are relaxed, and the elastic constants are read from the stresses, in the ground state's own method and magnetic order. The moduli are Hill's means for a dense polycrystal at 0 K. They say how a perfect crystal gives at first, and nothing of when it yields or breaks. Our DFT code, VASP or ABINIT gives the forces and stresses, and our own scripts fit the constants to them. Outside our DFT code they also relax the atoms, and they correct VASP's stress for its cutoff."}, "notes": ["Our DFT code strained the relaxed crystal, in BLYP."], "values": {"bulk_modulus_in_GPa": 198, "shear_modulus_in_GPa": 189, "Young's_modulus_in_GPa": 430}, "structure": {"cell": {"a": 4.412}, "sites": [["Si", "4a", 0, 0, 0], ["C", "4c", 0.25, 0.25, 0.25]], "relaxed_in": "BLYP", "starting_structure": "a measured one from the Crystallography Open Database"}, "notes_on_the_results": {"notes": ["Elastic constants in GPa (atoms relaxed under strains of about 1%): C₁₁ = 378, C₁₂ = 108, C₄₄ = 236.", "A polycrystal, by Hill's mean: bulk modulus 198 GPa, shear modulus 189 GPa, Young's modulus 430 GPa, Poisson's ratio 0.14."]}, "run_times": {"this_calculation": ["Our DFT code, BLYP relaxation in a fixed cell for the elastic constants, 2 runs (2 atoms, 9×9×9 k-mesh, 3 steps): 3 s each on 4 vCPUs (Intel Xeon)."]}}